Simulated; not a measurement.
{"formula": "CsCl", "space_group": "Pm-3m", "property": "phonon spectrum", "method": {"name": "harmonic phonons by finite displacements in r²SCAN+rVV10", "program": "The DFT code for the forces and phonopy 4.13 for the interpolation, with our own scripts for the force constants and sums", "known_error": "In our tests of r²SCAN on insulators without moments, the highest optical frequency at Γ, without any longitudinal shift, was typically 1.3% from the measured one (91 crystals) and the entropy at 298 K 1.2% (62), with nine in ten within about 6 and 4%, but one soft polar mode was 30% too low."}, "notes": ["The force constants are from frozen waves at 14 distinct wavevectors, on a superlattice that is at least 23 Å across.", "The LO–TO splitting is from Born charges and ε∞ found by perturbation theory with r²SCAN.", "The optical frequencies at Γ are without the shift of the longitudinal modes.", "The sums over the modes are given whether or not the crystal survives to each temperature, and leave out anharmonicity and thermal expansion.", "An instability between the calculated wavevectors could be missed, as could a weak one to a uniform strain.", "The Debye temperature is that of a Debye spectrum with the same mean frequency, and can lie far from the usual one, which rests on the sound waves.", "The dispersion's lines are in the reciprocal axes of the conventional cell, and run from Γ up to the wave that doubles the primitive cell. A point with * is interpolated, which is least sure for the lowest branches, and can make a real mode imaginary. At ζ = 0 the longitudinal modes have their shift for that direction.", "The remaining notes are on the crystal's structure and ground state.", "The gap of a halide in r²SCAN+rVV10 is typically 25 to 35% too narrow, by our tests."], "values": {"has_imaginary_modes": false, "highest_frequency_cm-1": 166, "optical_frequencies_at_gamma_cm-1": [107, 107, 107], "highest_longitudinal_frequency_at_gamma_cm-1": 166, "frequencies_at_zone_boundary_cm-1": {"M": [41, 62, 62, 94, 128, 128], "X": [46, 46, 87, 102, 102, 154], "R": [68, 68, 68, 130, 130, 130]}, "dispersion_cm-1": {"(ζ, 0, 0)": {"ζ = 0": [0, 0, 0, 107, 107, 166], "ζ = 1/8*": [17, 17, 32, 106, 106, 164], "ζ = 1/4": [32, 32, 59, 105, 105, 161], "ζ = 3/8*": [42, 42, 79, 103, 103, 157], "ζ = 1/2": [46, 46, 87, 102, 102, 154]}, "(ζ, ζ, 0)": {"ζ = 0": [0, 0, 0, 107, 107, 166], "ζ = 1/8*": [23, 26, 42, 105, 111, 159], "ζ = 1/4": [38, 46, 70, 102, 118, 143], "ζ = 3/8*": [42, 58, 71, 97, 125, 131], "ζ = 1/2": [41, 62, 62, 94, 128, 128]}, "(ζ, ζ, ζ)": {"ζ = 0": [0, 0, 0, 107, 107, 166], "ζ = 1/8": [30, 30, 48, 110, 110, 154], "ζ = 1/4": [52, 52, 69, 117, 117, 131], "ζ = 3/8": [64, 64, 65, 126, 126, 126], "ζ = 1/2": [68, 68, 68, 130, 130, 130]}}, "density_of_states": {"bin_width_cm-1": 10, "percent_of_modes": [0, 0, 1, 4, 13, 11, 13, 7, 1, 2, 14, 10, 11, 6, 4, 3, 0]}, "mean_frequency_cm-1": 89, "mean_frequency_by_element_cm-1": {"Cs": 60, "Cl": 117}, "debye_temperature_of_the_mean_frequency_K": 170, "widest_gap_cm-1": 7, "branch_groups": [{"branches": 3, "range_cm-1": [0, 87], "kinetic_energy_percent": {"Cs": 94}}, {"branches": 3, "range_cm-1": [94, 166], "kinetic_energy_percent": {"Cl": 94}}], "zero_point_energy_meV_per_atom": 16.5, "vibrational_free_energy_meV_per_atom": {"50 K": 15, "100 K": 6, "200 K": -27, "298 K": -72, "600 K": -255, "1000 K": -557}, "vibrational_entropy_J_per_K_mol_atoms": {"50 K": 10.2, "100 K": 23.1, "200 K": 39.1, "298 K": 48.8, "600 K": 66.0, "1000 K": 78.7}, "isochoric_heat_capacity_J_per_K_mol_atoms": {"50 K": 15.0, "100 K": 21.5, "200 K": 24.0, "298 K": 24.5, "600 K": 24.8, "1000 K": 24.9}, "isochoric_specific_heat_at_298_K_J_per_g_K": 0.291, "mean_on_site_force_constant_N_per_m": {"Cs": 31, "Cl": 30}, "rms_displacement_along_one_axis_at_298_K_Å": {"Cs": 0.147, "Cl": 0.145}, "rms_displacement_along_one_axis_at_0_K_Å": {"Cs": 0.049, "Cl": 0.066}}, "measured": ["The measured heat capacity is 26.25 J/(K·mol of atoms), at 298 K (quoted by the CRC Handbook of Chemistry and Physics, 2000).", "The measured standard entropy is 50.6 J/(K·mol of atoms), at 298 K (quoted by the CRC Handbook of Chemistry and Physics, 2000).", "The measured highest infrared-active phonon that isn't an LO mode is 101 cm⁻¹, at room temperature, by far-infrared transmission, on a film (Fuller, thesis, 1965).", "A measured heat capacity is at constant pressure, and so tends to lie above one at constant volume. It also includes any share of the spins and of the conduction electrons.", "A measured entropy includes any share of the spins and of the conduction electrons, and what expansion adds, which a value at a fixed volume leaves out.", "A measured frequency includes anharmonicity, which a harmonic one leaves out, and a mode that the measurement doesn't see can lie higher.", "Measured: Debye temperature 166 K.", "Measured: Debye temperature 175 K (from measurements near half the Debye temperature).", "Measured: Debye temperature 159 K (CsCl structure, 298 K, from elastic constants).", "Measured: heat capacity 52.5 J/(mol K) (298.15 K).", "Measured: heat capacity 12.58 cal/(mol K) (273 to 293 K).", "Measured: heat capacity 53 J/(mol K) (298 K).", "Measured: zone-centre LO phonon 165 cm⁻¹ (CsCl type, infrared reflectivity oscillator fit).", "Measured: zone-centre LO phonon 161 cm⁻¹ (CsCl type)."], "structure": {"cell": {"a": 4.085}, "sites": [["Cs", "1a", 0, 0, 0], ["Cl", "1b", 0.5, 0.5, 0.5]], "relaxed_in": "r²SCAN+rVV10", "starting_structure": "a measured one from the Crystallography Open Database"}, "ground_state": {"method": "r²SCAN+rVV10", "program": "dft", "energy_above_hull_meV_per_atom": 0, "magnetic_order": "none"}, "notes_on_the_results": {"notes": ["The zone's boundary is listed only where a wave doubles the cell. The softest mode there has 100% of its kinetic energy on Cs. Cs moves furthest."]}, "run_times": {"this_property": ["r²SCAN+rVV10 single point, 19 runs: from 6 s (2 atoms, 128 k-points) to 24 s (16 atoms, 16 k-points) on 4 vCPUs (AMD EPYC), summing to 4.8 min.", "r²SCAN DFPT permittivity and Born charges with their ground state (2 atoms, 128 k-points, further k-points of its own for the field's response): 6 s on 4 vCPUs (AMD EPYC).", "phonopy, phonon spectrum and thermal properties from given force constants (2 atoms): 2 s on 4 vCPUs (Intel Xeon).", "phonopy, phonon density of states from given force constants (2 atoms): 3 s on 4 vCPUs (Intel Xeon).", "phonopy, phonon dispersion from given force constants (2 atoms): 1 s on 4 vCPUs (Intel Xeon).", "Together these used 20 vCPU-minutes."]}}